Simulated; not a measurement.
{"formula": "Cr2As", "space_group": "P4/nmm", "property": "surface energy and work function", "of": {"face": "(1 0 0)", "termination": "Cr2As, with Cr2As at 1.93 Å beneath it as cut"}, "method": {"name": "r²SCAN on a slab", "program": "dft", "known_error": "In our r²SCAN tests on four faces of Fe and Ni, work functions were 0.25 to 1.0 eV too low, and Fe's mean surface energy matched measurement; other magnets' are untested."}, "notes": ["The slab was started in the crystal's magnetic order, and no other was tried at the face.", "The surface stress is rough: in our test on one face of a metal, it went from 0.8 to 1.9 N/m with the mesh and the thickness.", "The moments are sizes, for each element's outermost atoms, however deep those lie. Each is within a sphere whose radius is about 0.4 of its atom's shortest bond, so a change in that bond at the face changes the value by that alone.", "The cut breaks 24.8 Cr–As (2.61 to 2.71 Å) and 16.5 Cr–Cr (2.68 to 2.95 Å) bonds per nm², for the two new faces together.", "The slab is bare and stoichiometric. A learned potential (PET-OMat) chose its cut and starting positions, from which r²SCAN relaxed it. A reconstruction may have been missed, and no other thickness was tried.", "The remaining notes are on the crystal's structure and ground state.", "r²SCAN puts the magnetic metals Cr, Fe and Co too low in energy beside many of their compounds, so one that has been made can seem unstable, most of all where that element is among its competing phases.", "A non-collinear magnetic order, of which none was calculated, may be lower.", "r²SCAN can give a metal moments that are too large, or that the real one lacks, and can choose the wrong order.", "r²SCAN's large moments on Cr made several metals' volumes over 5% too large in our tests."], "caution": "The crystal's structure or ground state is in some doubt; see the notes after the results.", "structure": {"origin_choice": 2, "cell": {"a": 3.795, "c": 6.491}, "sites": [["Cr", "2a", 0.75, 0.25, 0], ["Cr", "2c", 0.25, 0.25, 0.3376], ["As", "2c", 0.25, 0.25, 0.7251]], "relaxed_in": "r²SCAN", "starting_structure": "a measured one from the Crystallography Open Database", "slab": {"atoms": 18, "thickness_A": 11.6, "surface_cell": {"a": 3.73, "b": 6.49, "gamma": 90.0}}}, "values": {"surface_energy_J_per_m2": 1.11, "work_function_eV": 4.31, "tensile_surface_stress_averaged_over_directions_N_per_m": 0.6, "outer_atoms_move_out_from_slab_middle_A": {"Cr": {"least": -0.37, "greatest": 0.0}, "As": 0.06}, "moment_within_spheres_of_topmost_atoms_μB": {"Cr": 3.48}, "their_moment_within_spheres_in_the_crystal_μB": {"Cr": 3.21}}, "ground_state": {"method": "r²SCAN", "program": "dft", "energy_above_hull_meV_per_atom": 74, "magnetic_order": "antiferromagnetic"}, "notes_on_the_results": {"notes": ["The remaining notes are on the crystal's structure and ground state.", "Its volume ends 14% larger than in the measured structure from which it began, which is beyond the usual error.", "In its magnetic order, a distortion strains the crystal by up to 1.8% and shifts atoms by up to 0.03 Å, which is averaged out in the structure that is given."]}, "run_times": {"this_property": ["The learned potential PET-OMat, first guess at the structure, which DFT may not use (6 atoms): 9 s on 4 vCPUs (AMD EPYC).", "The learned potential PET-OMat, screening and relaxations of candidate slabs, 3 runs (at most 96 atoms): from 37 s (1 face) to 3.1 min (12 faces) on 16 vCPUs (AMD EPYC), summing to 4.9 min.", "r²SCAN relaxation in a fixed cell, 4 runs (spin-polarised, cell with vacuum): from 30 s (12 atoms, 100 k-points, 6 steps) to 4.4 min (48 atoms, 24 k-points, 7 steps) on 16 vCPUs (AMD EPYC), summing to 8.6 min.", "r²SCAN single point, 8 runs (spin-polarised): from 22 s (6 atoms, 2,295 k-points) to 4.5 min (48 atoms, 54 k-points, cell with vacuum) on 16 vCPUs (AMD EPYC), summing to 11 min.", "Together these used 6.5 vCPU-hours.", "These runs were for 4 cuts of its faces together."]}}